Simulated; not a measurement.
{"formula": "CuInTe2", "space_group": "I-42d", "property": "sound speeds, the Debye temperature, and rough estimates of the thermal conductivity", "method": {"name": "Christoffel's equation for sound, starting from the crystal as relaxed in vdW-DF-cx", "program": "VASP 6.6.1", "run_in": "vdW-DF-cx", "by_quantity": ["Debye temperature, longitudinal speed of sound, transverse speed of sound: vdW-DF-cx, from the elastic constants"], "in_general": "The elastic constants, from strained cells in the ground state's own method, give the speeds and the Debye temperature. Cahill's model gives the conductivity of a glass, and Slack's formula a rough one for the crystal, with no scattering calculated and the anharmonicity guessed from Poisson's ratio. In our test on 51 measured crystals, with r²SCAN's elastic constants, Slack's was typically off by a factor of 2.6, either way. The ground state's own program gives the stresses. Our own scripts fit the elastic constants to them, and apply the published formulas."}, "values": {"longitudinal_sound_speed_of_a_polycrystal_in_km/s": 3.52, "shear_sound_speed_of_a_polycrystal_in_km/s": 1.78, "Debye_mean_of_the_sound_speeds_in_km/s": 1.98, "highest_sound_speed_in_any_direction_in_km/s": 3.75, "lowest_sound_speed_in_any_direction_in_km/s": 1.38, "acoustic_impedance_of_a_polycrystal_in_MRayl": 21.1, "Debye_temperature_from_the_elastic_constants_in_K": 189, "least_lattice_thermal_conductivity_at_300_K_by_Cahill's_model_in_W/(m_K)": 0.4, "lattice_thermal_conductivity_at_300_K_by_Slack's_formula_in_W/(m_K)": null}, "structure": {"cell": {"a": 6.207, "c": 12.45}, "sites": [["Cu", "4a", 0, 0, 0], ["In", "4b", 0, 0, 0.5], ["Te", "8d", 0.2136, 0.25, 0.125]], "relaxed_in": "vdW-DF-cx", "starting_structure": "a measured one from the Crystallography Open Database"}, "notes_on_the_results": {"notes": ["Sound, from the elastic constants by VASP's vdW-DF-cx: in a polycrystal 3.52 km/s lengthwise and 1.78 in shear, from a bulk modulus of 48.9 GPa, a shear modulus of 19.1 GPa and a density of 6.00 g/cm³. Its acoustic impedance is 21.1 MRayl.", "The three waves' speeds in km/s are 3.28, 2.12 and 2.09 along a; 3.27, 2.09 and 2.09 along c. Over all directions they range from 1.38 to 3.75.", "Debye temperature: 189 K, from a mean speed of 1.98 km/s, which is over the single crystal's directions and weights the slowest waves most.", "Cahill's model gives 0.40 W/(m K) at 300 K for the conductivity that its lattice would have as a glass, which is roughly the least that it could have.", "In vdW-DF-cx it is a metal, whose electrons carry and scatter heat, so Slack's estimate is left out."]}, "run_times": {"this_calculation": ["The learned potential PET-OMat, finite-difference Hessian to precondition DFT's relaxation, 4 runs (8 atoms): 9 to 11 s each on 4 vCPUs (Intel Xeon), summing to 40 s.", "VASP, vdW-DF-cx relaxation in a fixed cell for the elastic constants, 4 runs (8 atoms, 11×11×11 k-mesh, 3 steps): 12 to 36 min each on 16 vCPUs, summing to 94 min.", "Together these used 25 vCPU-hours."]}}